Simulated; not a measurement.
{"molecule": "Ti(allyl)Cl3", "what": "The cross section and rate for the ionisation of (allyl)trichlorotitanium by electrons, with its polarisability, in the gas", "formula": "C3H5Cl3Ti", "ligands": {"allyl": "allyl"}, "about": "Each species is calculated as one molecule in vacuum, in its lowest form found. Molecules are chosen to fill series, and some have never been made.", "series": ["The ions of M(allyl)Cl3, in the gas", "The ions of TiCl3X, in the gas"], "method": {"structure": "The lowest form found of the neutral, a singlet, from starts that the learned potential OrbMol-v2 proposed. It was relaxed in ωB97X-D3(BJ), in PySCF.", "cross_section": "The binary-encounter-Bethe (BEB) model of Kim and Rudd (Phys. Rev. A 50, 3954), a formula with no fitted constant, on the binding and kinetic energies of Hartree–Fock orbitals from PySCF 2.15.1. Those are in def2-TZVP. The level with the largest share (98%) of the orbital that ωB97X-D3(BJ)'s ion lacks is moved to ωB97M-V's vertical ionisation energy, as is any that lies above that, and the others keep Hartree–Fock's energies, which are often too deep. The rates depend strongly on those levels, so they're rougher than the peak. It's the total over all the ions that a collision gives, but leaves out excitation followed by autoionisation. Orbitals of like energies are listed together. Atoms beyond Ne have that basis uncontracted, and SBKJC core potentials, after Huo and Kim (Chem. Phys. Lett. 319, 576). Ionisation from those cores is left out.", "on_G₀W₀'s_levels": "The same sum, on ωB97X-D3(BJ)'s orbitals in that basis, with their binding energies from PySCF's G₀W₀ (density-fitted, by analytic continuation), and with no level moved. Each estimates a band of the photoelectron spectrum, without spin–orbit coupling, though beyond about 20 eV a real band often breaks up into satellites. Levels that DFT puts deeper than 40 eV only keep DFT's energies, and are marked so. A level's make-up is Löwdin's, in the free atoms' orbitals.", "dipole_and_polarisability": "ωB97M-V without its VV10 term, in PySCF, with all electrons in x2c-TZVPPall and diffuse functions. The polarisability is the electronic part alone, from the dipole in small static fields."}, "checks_against_measurements": ["On 1 measured peak cross section of a transition metal's compound, BEB on Hartree–Fock's levels is off by 0.30 Å² (2.0%), but that is too few to judge. BEB on G₀W₀'s levels is off by 9.7%.", "The rates, and the cross sections away from the peak, aren't checked.", "On 23 measured first photoelectron bands of transition metals' compounds (mostly closed shells), G₀W₀ is off by a mean of 0.25 eV (2.6%) and at most 0.7 eV, which passes the limit of 5% that was set beforehand. Their deeper levels aren't checked.", "On 16 measured polarisabilities (of hydrides, halides, three metallocenes and OsO4), ωB97M-V is off by a mean of 0.31 Å³ (3.6%), which passes the limit of 6% that was set beforehand, as do its trends. It had no case like this one, so this counts as unchecked."], "vertical_ionisation_energy_eV": {"ωB97M-V": 9.24, "PBE0-D3(BJ)": 9.05, "r²SCAN-D4": 8.88, "B2GP-PLYP-D3(BJ)": 9.12, "CCSD(T)": 9.22}, "Hartree–Fock_orbitals_[binding_eV,kinetic_eV,electrons]": [[9.9, 40.6, 2, "moved to the ionisation energy"], [11.8, 24.2, 2], [12.5, 24.6, 4], [12.8, 28.3, 2], [13.2, 23.9, 4], [13.7, 29.8, 4], [14.0, 30.9, 2], [14.8, 24.3, 2], [15.8, 29.5, 2], [16.0, 32.6, 2], [17.7, 32.0, 2], [19.4, 27.9, 2], [22.3, 32.5, 2], [26.5, 38.8, 2], [28.9, 16.3, 4], [29.3, 15.8, 2], [31.2, 39.5, 2], [53.7, 66.3, 6], [84.1, 37.6, 2], [307.1, 435.9, 6]], "BEB_cross_section_Å²": {"10 eV": 0.103, "12 eV": 0.403, "15 eV": 2.2, "20 eV": 6.58, "30 eV": 12.7, "50 eV": 17.8, "70 eV": 18.9, "100 eV": 18.4, "200 eV": 14.5, "500 eV": 8.49, "1000 eV": 5.14}, "its_peak": {"eV": 74, "Å²": 18.9}, "BEB_rate_coefficient_for_Maxwellian_electrons_m³_per_s": {"kT = 2 eV": {"value": 3.5e-16, "with_the_methods'_highest_and_lowest_ionisation_energies": [3.5e-16, 4e-16]}, "kT = 3 eV": {"value": 3.2e-15, "with_the_methods'_highest_and_lowest_ionisation_energies": [3.2e-15, 3.4e-15]}, "kT = 5 eV": {"value": 2.3e-14, "with_the_methods'_highest_and_lowest_ionisation_energies": [2.3e-14, 2.3e-14]}, "kT = 10 eV": {"value": 1.3e-13, "with_the_methods'_highest_and_lowest_ionisation_energies": [1.3e-13, 1.3e-13]}}, "on_G₀W₀'s_levels": {"G₀W₀_levels_[binding_eV,kinetic_eV,electrons,make-up]": [[9.3, 42.2, 2, "49% C 2p, 31% Cl 3p"], [11.1, 24.7, 2, "99% Cl 3p"], [11.6, 25.6, 4, "86% Cl 3p"], [11.9, 30.7, 2, "66% Cl 3p"], [12.3, 25.6, 4, "82% Cl 3p"], [12.5, 29.9, 2, "77% Cl 3p"], [12.8, 34.0, 4, "72% Cl 3p"], [13.6, 25.8, 2, "45% Cl 3p, 36% C 2p"], [14.5, 31.7, 4, "62% C 2p, 29% H 1s"], [16.0, 32.2, 2, "70% C 2p, 23% H 1s"], [17.5, 28.5, 2, "63% C 2p, 27% H 1s"], [19.8, 32.9, 2, "37% C 2p, 32% H 1s"], [22.9, 39.7, 2, "48% C 2s, 24% C 2p"], [24.2, 16.5, 4, "92% Cl 3s"], [24.6, 16.3, 2, "85% Cl 3s"], [26.5, 39.9, 2, "64% C 2s"], [46.2, 65.3, 6, "98% Ti 3p", "DFT's"], [71.5, 37.1, 2, "97% Ti 3s", "DFT's"], [280.9, 435.4, 6, "99% C 1s", "DFT's"]], "BEB_cross_section_Å²": {"10 eV": 0.0875, "12 eV": 0.554, "15 eV": 3.35, "20 eV": 8.43, "30 eV": 15.3, "50 eV": 20.7, "70 eV": 21.7, "100 eV": 20.9, "200 eV": 16.4, "500 eV": 9.48, "1000 eV": 5.72}, "its_peak": {"eV": 70, "Å²": 21.7}, "BEB_rate_coefficient_for_Maxwellian_electrons_m³_per_s": {"kT = 2 eV": 4.9e-16, "kT = 3 eV": 4.3e-15, "kT = 5 eV": 2.9e-14, "kT = 10 eV": 1.5e-13}, "agreement": "Its first level, at 9.32 eV, is 1% above ωB97M-V's vertical ionisation energy. Its peak is 15% above that on Hartree–Fock's levels, and its rate at kT = 3 eV is 36% above theirs."}, "in_ωB97M-V": {"dipole_moment_D": 4.07, "mean_polarisability_Å³": 17.4}, "atoms_in_ωB97X-D3(BJ)_Å": "Ti 0.000 0.000 0.000; C -1.123 2.033 -0.743; C -1.005 1.140 -1.772; C 0.240 0.528 -2.067; H -0.272 2.623 -0.417; H -2.092 2.307 -0.349; H -1.907 0.652 -2.134; H 0.305 -0.243 -2.821; H 1.148 1.121 -1.930; Cl 1.229 1.177 1.389; Cl 1.193 -1.819 -0.390; Cl -1.895 -0.790 0.787", "run_times": ["ωB97X-D3(BJ) relaxations of a neutral species, with its vibrations, and its single points in four functionals and with spin–orbit coupling, and its ions at that structure, its Hartree–Fock orbitals and its dipole in small fields, in PySCF (12 atoms): 1,072 s on 8 vCPUs (AMD EPYC).", "ωB97X-D3(BJ) single points of a neutral and its cation, with the neutral's Hartree–Fock orbitals and G0W0 levels, in PySCF (12 atoms): 246 s on 8 vCPUs (AMD EPYC)."]}